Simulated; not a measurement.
{"formula": "Fe3Pu(BO3)4", "space_group": "C2", "property": "relaxed structure and formation energy", "method": {"name": "r²SCAN+U (U = 2.5 eV on Fe)", "program": "dft", "known_error": "On oxides and halides with a U in our tests, it missed measured formation enthalpies by 0.03 eV per atom and volumes by 1% on average."}, "notes": ["A learned potential took the relaxation's first steps, and DFT finished it. No distortion of lower symmetry was looked for, except any that an order of spins or orbitals brings, so the crystal may be unstable against one.", "The values with spin–orbit coupling rest on a further run, with no atom moved and the spins started along c. All the others leave it out. With Pa to Cm we haven't tested the coupling's effect on the formation energy against measurement, and it can differ much between functionals and between programs.", "The hull is built from a list of measured and predicted phases of these elements, in the same method. Most of those were relaxed by a learned potential and then loosely by DFT, which in a few left the potential's cell as it was.", "The energies of the metals with a U, and of O₂, F₂ and Cl₂, each have a shift that is fitted to measured formation enthalpies.", "The density takes Pu's mass number as 244.", "A label such as Fe1 counts that element's sites, in the structure's order.", "Our list of phases has no other structure of this formula, so none was compared.", "A partly filled 5f shell has several states in r²SCAN, and a calculation can end in one that is up to 0.1 eV per atom above the lowest, with another gap and another ranking of the magnetic orders. An order of the 5f electrons can distort a crystal far more here than it really does: in our tests it strained a cubic one by 3.5%.", "The moments on plutonium are the spins alone, without the orbital moment, which opposes the spin and is usually as large or larger. The real moments on plutonium, and their order, may be quite different, or they may vanish. With five 5f electrons plutonium's real moment is about 1 μB at most, and with six it is zero, so a larger spin here doesn't mean a larger real moment.", "Plutonium has no stable isotope, so this crystal is radioactive.", "Its gap is called direct or indirect in the zone of the magnetic cell, which is twice as large as the crystal's primitive cell and folds its bands. r²SCAN puts the filled 5f levels of plutonium too high and the empty ones too low, so the real gap may be much wider than r²SCAN's, as it was by 1.5 to 2 eV in our tests of three dioxides.", "Its band edges weren't searched for again with spin–orbit coupling, so its gap with that may be too wide. Its two gaps alone don't show whether spin–orbit coupling has inverted the bands.", "With spin–orbit coupling a gap in r²SCAN+U is usually too narrow, unless the bands are inverted, so it needn't be nearer the real one than the gap without.", "r²SCAN+U can choose the wrong magnetic order, or give one to a crystal that really has none."], "caution": "Some of these results are doubtful; see the notes after them.", "structure": {"cell": {"a": 7.447, "b": 9.689, "c": 6.098, "beta": 112.26}, "sites": [["Fe", "2a", 0, 0, 0], ["Fe", "4c", 0.2272, 0.323, 0.5569], ["Pu", "2a", 0, 0.5347, 0], ["B", "2b", 0, 0.0504, 0.5], ["B", "2b", 0, 0.6026, 0.5], ["B", "4c", 0.2245, 0.2707, 0.0554], ["O", "2b", 0, 0.1929, 0.5], ["O", "2b", 0, 0.4603, 0.5], ["O", "4c", 0.071, 0.9786, 0.3547], ["O", "4c", 0.0862, 0.6692, 0.3661], ["O", "4c", 0.1712, 0.3403, 0.2171], ["O", "4c", 0.2096, 0.1311, 0.024], ["O", "4c", 0.2116, 0.85, 0.0878]], "relaxed_in": "r²SCAN+U (U = 2.5 eV on Fe)", "before_relaxation": {"source": "a calculated one from the Alexandria database", "space_group": "R32", "cell": {"a": 9.695, "c": 7.706}, "sites": [["Fe", "9d", 0.5512, 0, 0], ["Pu", "3a", 0, 0, 0], ["B", "3b", 0, 0, 0.5], ["B", "9e", 0.4461, 0, 0.5], ["O", "9e", 0.5895, 0, 0.5], ["O", "9e", 0.8566, 0, 0.5], ["O", "18f", 0.026, 0.2151, 0.1843]]}}, "values": {"formation_energy_eV_per_atom": -2.442, "energy_above_hull_meV_per_atom": 34, "band_gap_eV": 0.59, "gap_is_direct": true, "least_direct_gap_eV": 0.59, "density_g_per_cm3": 5.28, "volume_Å3_per_atom": 10.18, "magnetic_order": "antiferromagnetic", "kind_of_order_is_decided_in_this_method": true, "net_moment_μB_per_formula_unit": 0.0, "formation_energy_with_spin_orbit_eV_per_atom": -2.438, "band_gap_with_spin_orbit_eV": 0.33, "dimensions_of_bonding": 3, "is_polar": true, "nearest_neighbours_Å": {"B–O": 1.36, "Fe–O": 1.96, "Pu–O": 2.38}, "neighbours": {"Fe1 and Fe2": "6 O at 1.96 to 2.08 Å [FeO₆ octahedron, angles 77 to 100°]", "Pu": "6 O (2 at 2.38, 2 at 2.41 and 2 at 2.45 Å) [distorted PuO₆ trigonal prism; 2 more O at 3.00 Å]", "B1, B2 and B3": "3 O at 1.36 to 1.38 Å", "O1, O2, O3 and O7": "1 B at 1.38 Å and 2 Fe at 2.03 to 2.08 Å", "O4, O5 and O6": "1 B at 1.36 to 1.38 Å, 1 Fe at 1.96 to 1.97 Å (B–O–Fe 131 to 136°) and 1 Pu at 2.38 to 2.45 Å"}, "shortest_distances_of_other_pairs_Å": {"Fe–Fe": 3.19, "Fe–Pu": 3.74}, "lowest_mixture_of_other_formulas": [{"formula": "Fe3B7O14", "space_group": "Cc", "share_of_atoms": 0.4, "formation_energy_eV_per_atom": -2.393, "structure_is_by_analogy": true}, {"formula": "FeBO3", "space_group": "R-3c", "share_of_atoms": 0.333, "formation_energy_eV_per_atom": -2.195, "structure_is_from": "the Materials Project"}, {"formula": "PuO2", "space_group": "Fm-3m", "share_of_atoms": 0.15, "formation_energy_eV_per_atom": -3.679, "structure_is_from": "the Materials Project"}, {"formula": "Fe2O(BO3)", "space_group": "P2_1/c", "share_of_atoms": 0.117, "formation_energy_eV_per_atom": -2.018, "structure_is_from": "the Materials Project"}], "energy_above_that_mixture_meV_per_atom": 34}, "notes_on_the_results": {"notes": ["The crystal's relaxation began in space group R32 with 20 atoms in the primitive cell, and didn't keep that symmetry.", "Through its 6 O, each Fe shares edges with 2 Fe, and corners with 2 Pu and 6 B. Through its 6 O, Pu shares corners with 6 Fe and 6 B. Through its 3 O, B1 shares corners with 6 Fe. Through their 3 O, B2 and B3 each share corners with 4 Fe and 2 Pu.", "The formation energy is relative to Fe's fitted energy, distorted δ-Pu (not its usual form, antiferromagnetic in r²SCAN, unlike the real metal), α-rhombohedral B and O₂'s fitted energy.", "Occupations of the d shells' natural orbitals, out of 1 for each spin, with U = 2.5 eV on Fe: Fe2, majority 1.00 × 3, 0.99 × 2 and minority 0.24 × 2, 0.09, 0.08, 0.07; Fe1, majority 1.00 × 3, 0.99 × 2 and minority 0.24 × 2, 0.09, 0.08, 0.07."]}, "run_times": {"relaxation_and_ground_state": ["The learned potential PET-OMat, first guess at the structure, which DFT may not use (20 atoms): 13 s on 4 vCPUs (AMD EPYC).", "r²SCAN+U single point, 7 runs (20 atoms, spin-polarised): from 72 s to 10 min (both of those: 4×4×4 k-mesh, light settings) on 4 vCPUs (Intel Xeon), summing to 22 min.", "r²SCAN+U single point, 16 runs (spin-polarised): from 22 s (40 atoms, 32 k-points, light settings) to 8.7 min (40 atoms, 108 k-points) on 16 vCPUs, summing to 42 min.", "r²SCAN+U single point (40 atoms, 108 k-points, spin-polarised): 8.1 min on 32 vCPUs (Intel Xeon).", "r²SCAN+U search for the lowest filling of the orbitals (20 atoms, 3×3×3 k-mesh, spin-polarised, light settings): 12 min on 4 vCPUs (Intel Xeon).", "r²SCAN+U relaxation, 6 runs (spin-polarised): from 53 s (20 atoms, 100 k-points, 8 steps) to 26 min (40 atoms, 45 k-points, 11 steps) on 16 vCPUs, summing to 61 min.", "r²SCAN+U relaxation (40 atoms, 50 k-points, spin-polarised, 8 steps): 13 min on 32 vCPUs (AMD EPYC).", "r²SCAN+U relaxation, with its SCF unconverged (40 atoms, 50 k-points, spin-polarised): 5.4 min on 16 vCPUs (Intel Xeon).", "r²SCAN+U single point with band energies, 3 runs (40 atoms, spin-polarised): from 99 s (30 k-points, bands at 11 k-points) to 14 min (108 k-points, bands at 104 k-points) on 16 vCPUs (Intel Xeon), summing to 22 min.", "r²SCAN+U+SOC single point with band energies (40 atoms, 30 k-points, bands at 11 k-points): 11 min on 16 vCPUs (Intel Xeon).", "Together these used 51 vCPU-hours."]}}